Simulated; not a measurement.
{"formula": "Ta6FeAl", "space_group": "Pm-3", "property": "magnetocrystalline anisotropy and orbital moments", "method": {"name": "r²SCAN with spin–orbit coupling, by second variation with a local stand-in for r²SCAN's exchange–correlation kernel in the spins' response", "program": "dft", "known_error": "We haven't tested its orbital moments against measurements."}, "notes": ["In the calculated order, spins are opposed in all of the Fe–Fe pairs at 5.13 Å and in none at 7.25 Å. The real crystal's pattern can be another.", "Orbital moments are means over a site's atoms, within atomic spheres, in second variation, and positive where parallel to the atom's spin.", "The finest k-mesh has 125 points, with 151 empty bands and a smearing of 0.1 eV.", "The remaining notes are on the crystal's structure and ground state.", "r²SCAN puts the magnetic metals Cr, Fe and Co too low in energy beside many of their compounds, so one that has been made can seem unstable, most of all where that element is among its competing phases.", "r²SCAN can give a metal moments that are too large, or that the real one lacks, and can choose the wrong order."], "values": {"anisotropy_constant_MJ_per_m3": null, "orbital_moments_μB": {"spins along a": {"Fe": 0.068}}}, "structure": {"cell": {"a": 5.13}, "sites": [["Ta", "6f", 0.2463, 0, 0.5], ["Fe", "1a", 0, 0, 0], ["Al", "1b", 0.5, 0.5, 0.5]], "relaxed_in": "r²SCAN", "starting_structure": "a guess, made by putting other elements into a known structure and scaling its cell"}, "ground_state": {"method": "r²SCAN", "program": "dft", "energy_above_hull_meV_per_atom": 66, "magnetic_order": "antiferromagnetic"}, "notes_on_the_results": {"notes": ["Spin–orbit coupling is added to the collinear state by second variation. In r²SCAN the spin moments within atomic spheres are Fe ±2.23 μB.", "The crystal and its order are cubic, so to second order in the coupling no direction is favoured. The fourth-order constant that is left isn't calculated. In a metal it is usually some hundredths of a MJ/m³, but can be much more where an atom has a large orbital moment."]}, "run_times": {"this_property": ["r²SCAN single point with force-theorem magnetic anisotropy (16 atoms, 5×5×5 k-mesh, spin-polarised): 25 s on 16 vCPUs (AMD EPYC)."]}}